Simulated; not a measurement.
{"formula": "Sc4AlSnN2", "space_group": "P-6m2", "property": "Mössbauer parameters", "of": {"nucleus": "119Sn"}, "method": {"name": "r²SCAN", "program": "dft", "known_error": "In our tests its isomer shifts missed 27 measured ones by 0.12 mm/s on average, and its splittings were typically a quarter off, and too large for tin(II)."}, "notes": ["The parameters are for atoms at rest. Velocities are for the γ ray of 23.87 keV. The splitting has the sign of eQVzz, for the excited level's tabulated quadrupole moment Q of −132 mb (Stone, IAEA, INDC(NDS)-0833, 2021).", "The isomer shift is against CaSnO₃ or SnO₂, from the density at the nucleus by a straight line that is fitted to the measured shifts of 27 sites. How well it ranks similar crystals hasn't been tested.", "Spin–orbit coupling is left out, which can move the gradients at and beside Sn. In our tests it moved some heavy elements' by next to nothing, and Bi's in Bi₂Se₃ by over half."], "structure": {"cell": {"a": 3.252, "c": 14.447}, "sites": [["Sc", "2g", 0, 0, 0.331], ["Sc", "2h", "1/3", "2/3", 0.1643], ["Al", "1a", 0, 0, 0], ["Sn", "1d", "1/3", "2/3", 0.5], ["N", "2i", "2/3", "1/3", 0.2501]], "relaxed_in": "r²SCAN", "starting_structure": "a calculated one from the Open Quantum Materials Database"}, "values": {"sites": {"Sn": {"isomer_shift_mm_per_s": 2.13, "quadrupole_splitting_mm_per_s": 2.73, "Vzz_1e21_V_per_m2": -32.9, "asymmetry": 0, "Vzz_axis": "along c"}}}, "ground_state": {"method": "r²SCAN", "program": "dft", "energy_above_hull_meV_per_atom": 103, "magnetic_order": "none"}, "notes_on_the_results": {"notes": ["By Löwdin's projections, Sn's valence shell holds 1.48 s and 2.99 p electrons, of which the p orbital along the axis of Vzz holds 1.32 electrons, and the two across it 0.83 each on average. These counts move charge from anions to cations, so they compare only between sites with like neighbours, and to about 0.03 electron. In our tests such counts followed large changes of a gradient, but not always those of about 10%. In a few test crystals an s electron was worth about +3.6 mm/s of shift, and a p electron −0.4."]}, "run_times": {"this_property": ["r²SCAN single point with electric field gradients (8 atoms, 3,750 k-points): 19 s on 16 vCPUs (AMD EPYC).", "r²SCAN single point with electric field gradients (8 atoms, 2,000 k-points): 29 s on 4 vCPUs (AMD EPYC).", "r²SCAN single point (8 atoms, 900 k-points): 21 s on 4 vCPUs (AMD EPYC).", "Together these used 8.4 vCPU-minutes."]}}